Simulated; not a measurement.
{"formula": "FeSn2", "space_group": "Fm-3m", "property": "optical response and colour of a metal", "method": {"name": "r²SCAN", "program": "dft", "known_error": "In our tests on 21 metals, its reflectance near 633 nm missed the measured one by 4 percentage points in the median, but by 19 to 28 in copper, TiN and AuAl₂, and in an earlier test by 38 in VN."}, "notes": ["The spectrum is that of independent particles, without local fields or spin–orbit coupling. The free electrons' damping isn't calculated, but taken as 0.1 eV. The transitions between bands are smeared by 0.1 eV, and their lifetimes, which would smooth peaks and dips, are left out.", "A reflectance is a flat surface's at normal incidence, and the colour is that of its mirror reflection in daylight. They and ε are means over polarisations. The film is free-standing and has that mean ε, and the sunlight is AM1.5G. The sphere is far smaller than the wavelength, and a value for a range is a mean over photon energy. The dip is the lowest clear local minimum from 390 to 750 nm, and its place is only rough.", "These are the figures of the magnetic order that is given, and can change much with that order. The plasma energy and colour can be far off if the moments are false. Its magnetic order, with its orbitals, has less symmetry than the structure, and so adds to any difference between polarisations. Domains, or warmth, would average that part out.", "The lowest plasmon is taken as the first energy at which ε₁ rises through zero with an ε₂ under 2, or under 5 if that zero is sharp. The strongest peak of energy loss can lie far higher. Over 8 eV ε₁ often grazes zero, so the plasmon can be many eV wide, and another zero could have counted. Its energy hasn't been tested against measurement.", "The remaining notes are on the crystal's structure and ground state.", "r²SCAN puts the magnetic metals Cr, Fe and Co too low in energy beside many of their compounds, so one that has been made can seem unstable, most of all where that element is among its competing phases. r²SCAN puts grey tin, the reference for Sn, about 0.1 eV per atom too far below white tin, the metal (against the real difference in Mehl et al., arXiv:2010.07168). So a metal's formation energy can be about 0.1 eV too high for each Sn atom, as our fit to measured intermetallics also finds, with a wide scatter. That changes its energy above the hull only where elemental Sn is a competing phase.", "r²SCAN can give a metal moments that are too large, or that the real one lacks, and can choose the wrong order."], "caution": "The crystal's structure or ground state is in some doubt; see the notes after the results.", "values": {"unscreened_plasma_energy_of_free_electrons_eV": 3.48, "polarisation_of_plasmon_and_onset": "in the direction in which the crystal conducts best", "lowest_plasmon_eV": 14.41, "interband_onset_eV": null, "reflectance_percent": {"450 nm": 62, "550 nm": 57, "633 nm": 57, "650 nm": 57}, "permittivity_at_633_nm": {"ε1": 3.2, "ε2": 27}, "dip_in_reflectance": {"wavelength_nm": 560, "reflectance_percent": 56}, "interband_ε2": {"0.5 eV": 65, "0.75 eV": 55, "1 eV": 41, "1.25 eV": 37, "1.5 eV": 34, "2 eV": 27, "3 eV": 23, "5 eV": 5.4}, "colour_CIELAB": {"L*": 81, "a*": -1, "b*": -4, "C*": 4}, "sunlight_absorbed_by_an_opaque_piece_percent": 38, "daylight_through_a_10_nm_film_percent": 15, "width_of_hyperbolic_range_eV": null, "absorption_of_a_small_sphere_in_water_um2_per_um3": {"400 to 700 nm": 9.5, "700 to 1350 nm": 4.0}, "mean_interband_ε2_from_800_to_2500_nm": 46}, "structure": {"cell": {"a": 6.394}, "sites": [["Fe", "4a", 0, 0, 0], ["Sn", "8c", 0.25, 0.25, 0.25]], "relaxed_in": "r²SCAN", "starting_structure": "a calculated one from the Alexandria database"}, "ground_state": {"method": "r²SCAN", "program": "dft", "energy_above_hull_meV_per_atom": 206, "magnetic_order": "antiferromagnetic"}, "notes_on_the_results": {"notes": ["The free electrons' plasma energy is 3.48 eV (4.1 along c, 3.1 nearly perpendicular to the ac plane and 3.1 at 6° from a). The plasmon is given for light polarised in the direction in which the crystal conducts best. That polarisation's ε₁ first rises through zero at 1.02 eV, but with an ε₂ of 33 that is too damped to count as a plasmon. The lowest zero that is sharp, or has little loss, is the plasmon at 14.41 eV.", "For light polarised in the direction in which the crystal conducts best, the ε₂ of the transitions between bands is already over 1 at 0.3 eV, the lowest energy that is looked at, so no onset is given. A clear window, in which it stays under 1 just above the plasmon, is looked for only where the plasmon lies under 5 eV.", "The absorption of a small sphere of it in water has no strong, clear peak between 0.5 and 5 eV, but rises to 79 μm² per μm³ by 5 eV. The sphere's plasmon needs ε₁ near −3.5 and a small ε₂.", "From 0.37 eV to 1.01 eV, ε₁ is negative for one polarisation and positive for another, and that is the widest of several such stretches. But to count as hyperbolic it has to be larger in size than ε₂ in both, and no such range is 0.05 eV wide. Within that stretch it comes nearest at 0.52 eV, where ε is −30 + 76i along c and 22 + 74i along b.", "The order of its spins splits polarisations that the structure makes alike, so its contrast between polarisations and any hyperbolic range may owe something to that order, and aren't given as values.", "The remaining notes are on the crystal's structure and ground state.", "Another structure of this formula, a measured one (COD 8102963) in space group I4/mcm, lies 81 meV per atom below the crystal.", "In its magnetic order, a distortion strains the crystal by up to 1.3%, which is averaged out in the structure that is given."]}, "run_times": {"this_property": ["r²SCAN single point with independent-particle optics (6 atoms, 640 k-points, 320-point k-mesh for the optics, 93 bands, k·p interpolation between the k-points, spin-polarised): 1.8 min on 4 vCPUs (Intel Xeon)."]}}